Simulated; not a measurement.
{"formula": "CrPtZn2", "space_group": "Fm-3m", "property": "orbital make-up of the electronic states", "method": {"name": "r²SCAN, with Löwdin's projections of the states", "program": "our DFT code", "known_error": "In our tests on 61 crystals, our DFT code and VASP agreed within 0.05 eV on a centre and 1 point on a share nine times in ten, but another choice of orbitals often changes a share by 10 to 60% of itself, and typically moves a centre by 0.1 eV, or by 0.3 for an early metal's d and 0.7 for a metal's p."}, "notes": ["Our DFT code projects the states on free atoms' orbitals, made orthogonal by Löwdin's method, and our own script averages over energy, so counts and shares are approximate.", "A shell's centre is the mean energy of the middle 80% of its filled states, over all its element's atoms, and its marks are the means around their 10% and 90% points. Its count includes its share of the bonds, so a formally empty shell has one too.", "In our tests against measurement (in arXiv:1505.05245 and arXiv:2007.11150), r²SCAN put the d states of Zn and Cd 1.6 to 3.2 eV too high.", "Energies are from the Fermi level, and states are counted down to −12 eV, or −17 for Cr 3d and Zn 3d. A shell may have gaps between its marks, so its centre is a mean and needn't be a level. Weight in a distant band can pull a mark far out, and the centre too.", "Densities of states are of both spins, and are converged to about 5%, except beside narrow peaks and in dips. Those at the Fermi level are averaged over about 0.1 eV, so beside a steep edge they take in its tail.", "These states are calculated without spin–orbit coupling, which would split Pt 5d.", "The remaining notes are on the crystal's structure and ground state.", "r²SCAN can give a metal moments that are too large, or that the real one lacks, and can choose the wrong order."], "caution": "Some of these results are doubtful; see the notes after them.", "structure": {"cell": {"a": 6.093}, "sites": [["Cr", "4a", 0, 0, 0], ["Pt", "4b", 0.5, 0.5, 0.5], ["Zn", "8c", 0.25, 0.25, 0.25]], "relaxed_in": "r²SCAN", "starting_structure": "a calculated one from the Open Quantum Materials Database"}, "values": {"filled_shells": {"Cr 3d": {"electrons_per_atom": 5.2, "centre_eV": -1.92, "lower_mark_eV": -4.9, "upper_mark_eV": -0.8}, "Pt 5d": {"electrons_per_atom": 9.3, "centre_eV": -3.6, "lower_mark_eV": -6.0, "upper_mark_eV": -1.9}, "Zn 3d": {"electrons_per_atom": 10.0, "centre_eV": -7.47, "lower_mark_eV": -7.8, "upper_mark_eV": -6.7}}, "states_at_the_fermi_level_per_eV_per_atom": 0.22, "mean_states_per_eV_per_atom_in_ranges_from_the_fermi_level": {"−1.5 to 0 eV": 0.63, "−0.3 to 0 eV": 0.26, "0 to 0.3 eV": 0.19, "0 to 1.5 eV": 0.31}, "shares_at_the_fermi_level_percent": {"Cr 3d": 35, "Pt 5d": 14, "Zn 3d": 2, "the rest": 49}, "states_at_the_fermi_level_per_eV_per_atom_of_its_element": {"Cr 3d": 0.3, "Pt 5d": 0.12, "Zn 3d": 0.007}}, "ground_state": {"method": "r²SCAN", "program": "our DFT code", "energy_above_hull_meV_per_atom": 0, "magnetic_order": "antiferromagnetic"}, "notes_on_the_results": {"notes": ["Within 1.5 eV of the Fermi level the density of states, per eV and atom and averaged over about 0.1 eV, is highest (1.26) at −1.25 eV. It stays above half of that from −2.08 to −0.83 eV, which reaches beyond those 1.5 eV. Within 1.5 eV of the Fermi level it is lowest (0.16) at +0.50 eV.", "The rest of the states lies in shells that aren't named, such as most elements' outer s, or in no orbital, as between the atoms. At the Fermi level it is so large that the named shells are a poor description. Most metals' empty p shells aren't projected on, so their neighbours' counts and shares take in part of that weight.", "The remaining notes are on the crystal's structure and ground state.", "In its magnetic order, a distortion strains the crystal by up to 0.3%, which is averaged out in the structure that is given."]}, "run_times": {"this_property": ["Our DFT code, r²SCAN single point with density of states (8 atoms, 10×10×10 k-mesh, 18×18×18 k-mesh for the density of states, spin-polarised): 23 s on 16 vCPUs (AMD EPYC)."]}}